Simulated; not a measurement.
{"title": "an adsorbed TaOF taking F from the terrace, and leaving as TaOF₂, on Ta(110) with 1 F on the cell's terrace", "sort": "a metal adatom's uptake of a ligand, and its desorption", "process": "chemical etching, by neutral molecules or atoms in a vacuum, with no ions, light or solvent", "equation": "*TaOF + *F → TaOF₂(g)", "notation": "A star marks an atom or group that is bound to the metal, and (g) one molecule in the gas. The adatom is written with every ligand that touches it, whether or not that also touches the terrace.", "surface": "Ta(110), with one Ta adatom as *TaOF, and 1 further F on the terrace in each cell (0.8 per nm²). A learned potential relaxed 240 arrangements, and DFT 3 of the lowest that have just those ligands on the adatom, a further F near it and a whole terrace. The lowest that kept those ligands and the terrace in DFT is used, and another form may be lower.", "series": [{"series": "A metal's adatom takes a ligand from the terrace and desorbs (the element that it takes: F; the atoms of that element that it already has: 1; its other ligands, which are O atoms: 1; the atoms of that element on the cell's terrace: 1)", "what_changes": "the metal and its face", "here": "Ta on Ta(110)"}, {"series": "A metal's adatom takes a ligand from the terrace and desorbs (the metal and its face: Ta on Ta(110); the atoms of that element that it already has: 1; its other ligands, which are O atoms: 1; the atoms of that element on the cell's terrace: 1)", "what_changes": "the element that it takes", "here": "F"}, {"series": "A metal's adatom takes a ligand from the terrace and desorbs (the metal and its face: Ta on Ta(110); the element that it takes: F; its other ligands, which are O atoms: 1; the atoms of that element on the cell's terrace: 1)", "what_changes": "the atoms of that element that it already has", "here": 1}, {"series": "A metal's adatom takes a ligand from the terrace and desorbs (the metal and its face: Ta on Ta(110); the element that it takes: F; the atoms of that element that it already has: 1; the atoms of that element on the cell's terrace: 1)", "what_changes": "its other ligands, which are O atoms", "here": 1}, {"series": "A metal's adatom takes a ligand from the terrace and desorbs (the metal and its face: Ta on Ta(110); the element that it takes: F; the atoms of that element that it already has: 1; its other ligands, which are O atoms: 1)", "what_changes": "the atoms of that element on the cell's terrace", "here": 1}], "method": {"slab": "The slab was cut from the bulk crystal, with 4 atomic layers. The lowest 2 are held at the bulk's places. For this record DFT relaxed all but the 32 held atoms of the slab's 68 (Ta₆₅OF₂), in a periodic cell of 11.41 by 11.41 Å at 109° (1.23 nm²) that is 22.5 Å high.", "dft": "Plane-wave PAW DFT, with a cutoff of 570 eV (around which the plane waves fade out), a 3×3 mesh of k-points shifted from Γ by 0.5 and 0.5 of a step, Gaussian smearing of 0.2 eV and a dipole correction. Each gas is one molecule in a box, at the same cutoff. Structures were converged on r²SCAN+rVV10's own forces, to 0.03 eV/Å unless a doubt says otherwise, by our optimiser, in which a learned potential only chooses the next point. Each energy is then a single point with a search for lower electronic states, magnetic ones included. The values in rev-vdW-DF2 and RPBE are such single points on r²SCAN+rVV10's structures, and not those methods' own minima or saddles. RPBE has no dispersion term, so can put a state that dispersion binds, as it does a large adsorbed molecule, far too high.", "search": "Paths were searched with the potential PET-MAD (PET-MAD-S 1.6, learned from r²SCAN without spin), with D3(BJ) added. From 2 choices of reacting atoms it relaxed 110 poses with the bonds half made, tried to climb from 5 of them to saddles, and drove the bonds from 10 other starts, and found 15 paths, repeats included. The choices were of these sorts: with F pulled along the terrace; with F pulled off the terrace. 8 of the lowest paths were then tried in DFT. The record gives the lowest, preferring those without side reactions. Each saddle has a negative curvature in DFT, and was followed down on both sides. A lower path, or another reaction altogether, may exist. Beside those counts, a second search from 23 new starts, with another learned potential, offered DFT two further paths. A further search with the first potential set a terrace's F down all around the group, and pulled it in from 8 places where it came to rest. That gave no path, or none that looked clearly better, for DFT to follow. The path leaves out a move of over 1 Å on the terrace. So a learned potential tried 258 hops, turns and uptakes, in search of a whole route, with any minima that the terrace's symmetry or an exchange of like atoms relates taken as one. DFT sized 1 route, by a few steps of relaxation at new minima, and across the proposed modes of new saddles.", "zero_point_terms": "They are harmonic, from the vibrations of 8 atoms at and around the reacting bonds, with all the others held.", "warnings": "The optimiser's points go through the program's interface for dynamics, which can warn of a trajectory's energy whenever the search jumps to an unrelated structure. A real change of electronic state at a given structure shows against its single point, and is then listed as a doubt."}, "known_errors": ["This sort of step hasn't been checked against measurements. In a related check of 14 measured bonds of H, O, Cl and I atoms to metals, r²SCAN+rVV10 overbound by a mean 12% (28% in the four with a halogen), where RPBE erred by 5%.", "In 25 such steps whose site and path were searched again, from other seeds and harder, the barrier moved by a mean 0.09 eV (16%). It fell by 0.1 to 0.2 eV in four, and rose by 0.1 to 0.5 eV in six. ", "Energies are electronic ones, extrapolated to no smearing, with no zero-point, thermal or entropy terms and no spin–orbit coupling. They hold for this slab and coverage, and the slab's size wasn't varied for this case.", "The adatom stands for one that a step edge, an ion or earlier etching has supplied, and the cost of making it isn't included. Real metals often etch through a thicker reacted layer, or as dimers and trimers, which weren't calculated."], "doubts": ["The leaving molecule has an open shell, for which semilocal DFT without spin–orbit coupling is less sure. That bears only on the energies to the gas.", "Some of these results are doubtful; see the notes after them."], "reacting_bonds": {"mechanism_searched": "The adatom binds one more F, which may also stay bound to the terrace. The path ends at the adsorbed TaOF₂, if that has a minimum, and the desorption is then given only as an energy.", "bonds_to_form": ["Ta65–F68"], "bonds_free_to_break_or_stay": ["Ta61–F68", "Ta62–F68", "Ta57–F68"]}, "outcome": "One saddle was found on the path. The step's largest rise is from the surface before the step to the products apart. The path's end is barely a minimum, and would hardly last. The barrier counts from before a move of 1.9 Å to the path's start, whose own saddle wasn't located. At the path's end the new ligand is on 2 terrace atoms.", "values": [{"quantity": "barrier", "definition": "The energy of the saddle less that of the surface before the step. The path itself starts 0.07 eV above the latter, and no saddle between those two was converged.", "eV": {"r²SCAN+rVV10": 0.68, "rev-vdW-DF2": 0.67, "RPBE": 0.73}, "agreement": "The slab's 2 methods with dispersion span 0.01 eV, or 1% of r²SCAN+rVV10's value.", "zero_point_term_to_add_eV": {"r²SCAN+rVV10": -0.02}}, {"quantity": "reverse barrier", "definition": "The energy of the saddle less that of the path's end.", "eV": {"r²SCAN+rVV10": 0.02, "rev-vdW-DF2": 0.04, "RPBE": 0.06}, "agreement": "The slab's 2 methods with dispersion span 0.02 eV.", "zero_point_term_to_add_eV": {"r²SCAN+rVV10": -0.01}}, {"quantity": "largest rise", "definition": "Each method's own largest rise from one state to a later one, between the reactants and the products, among the states that it calculated. In r²SCAN+rVV10 it's from the surface before the step to the products apart.", "eV": {"r²SCAN+rVV10": 5.18, "rev-vdW-DF2": 4.51, "RPBE": 3.34}, "agreement": "The slab's 2 methods with dispersion span 0.67 eV, or 13% of r²SCAN+rVV10's value.", "zero_point_term_to_add_eV": {"r²SCAN+rVV10": -0.03}}, {"quantity": "reaction energy", "definition": "The energy of the products apart less that of the surface before the step. It's negative where the step releases energy. The surface after was relaxed from this path's end, and may not be in its lowest form.", "eV": {"r²SCAN+rVV10": 5.18, "rev-vdW-DF2": 4.51, "RPBE": 3.34}, "agreement": "The slab's 2 methods with dispersion agree on the sign, and span 0.67 eV, or 13% of r²SCAN+rVV10's value. RPBE, without dispersion, has the same sign as r²SCAN+rVV10.", "zero_point_term_to_add_eV": {"r²SCAN+rVV10": -0.03}}, {"quantity": "reaction energy before anything leaves", "definition": "The energy of the path's end less that of the surface before the step. The path's end may not be the adsorbed product's lowest form.", "eV": {"r²SCAN+rVV10": 0.66, "rev-vdW-DF2": 0.63, "RPBE": 0.68}, "agreement": "The slab's 2 methods with dispersion agree on the sign, and span 0.03 eV, or 5% of r²SCAN+rVV10's value. RPBE, without dispersion, has the same sign as r²SCAN+rVV10.", "zero_point_term_to_add_eV": {"r²SCAN+rVV10": -0.01}}, {"quantity": "desorption energy of what leaves", "definition": "The energy of the products apart less that of the path's end. It includes the surface's relaxation afterwards, and no barrier to it was searched for. The path's end may not be the adsorbed product's lowest form.", "eV": {"r²SCAN+rVV10": 4.52, "rev-vdW-DF2": 3.88, "RPBE": 2.66}, "agreement": "The slab's 2 methods with dispersion agree on the sign, and span 0.64 eV, or 14% of r²SCAN+rVV10's value. RPBE, without dispersion, has the same sign as r²SCAN+rVV10.", "zero_point_term_to_add_eV": {"r²SCAN+rVV10": -0.02}}, {"quantity": "reaction energy to the lowest adsorbed product found", "definition": "The energy of the lowest adsorbed product of a separate search, to which no path was calculated, less that of the surface before the step. In it the adatom is on 4 terrace atoms, and has F at 1.88 Å (clear of the terrace), O at 1.93 Å (on 2 terrace atoms) and F at 2.03 Å (on 1 terrace atom).", "eV": {"r²SCAN+rVV10": 0.32, "rev-vdW-DF2": 0.2, "RPBE": 0.1}, "agreement": "The slab's 2 methods with dispersion agree on the sign, and span 0.12 eV, or 38% of r²SCAN+rVV10's value. RPBE, without dispersion, has the same sign as r²SCAN+rVV10."}, {"quantity": "desorption energy from the lowest adsorbed product found", "definition": "The energy of the products apart less that of this adsorbed product. No barrier to it was searched for.", "eV": {"r²SCAN+rVV10": 4.86, "rev-vdW-DF2": 4.31, "RPBE": 3.24}, "agreement": "The slab's 2 methods with dispersion agree on the sign, and span 0.55 eV, or 11% of r²SCAN+rVV10's value. RPBE, without dispersion, has the same sign as r²SCAN+rVV10."}], "rate_constants": {"about": "log₁₀ of rates in s⁻¹ over one saddle at one site, by harmonic transition-state theory. Each takes its method's energies, and r²SCAN+rVV10's quantum vibrations of the atoms that the zero-point terms cover, with those under 50 cm⁻¹ raised to that. The spread is that of the methods with dispersion. It isn't the whole error, since tunnelling, other paths, anharmonic motion and the other atoms' entropy are left out. None is given where a barrier is too low for the theory, or from a molecule that the method binds by under 3kT. They haven't been checked against measurements, and aren't rates of growth or etching.", "tables": [{"of": "From the surface before the step over the saddle. The products lie above this saddle, so the whole step can be far slower.", "rates": [{"celsius": 25, "log10_per_second": {"r²SCAN+rVV10": 1.3, "rev-vdW-DF2": 1.5, "RPBE": 0.4}, "spread_in_decades": 0.2}, {"celsius": 250, "log10_per_second": {"r²SCAN+rVV10": 6.2, "rev-vdW-DF2": 6.4, "RPBE": 5.7}, "spread_in_decades": 0.2}, {"celsius": 600, "log10_per_second": {"r²SCAN+rVV10": 8.8, "rev-vdW-DF2": 8.9, "RPBE": 8.5}, "spread_in_decades": 0.1}]}]}, "notes": ["rev-vdW-DF2's values are less sure, since the program warned of the surface before the step, the saddle and the path's end (density in vacuum).", "RPBE's values are less sure, since the program warned of the surface before the step, the saddle and the path's end (density in vacuum)."], "states": {"about": "All of these are r²SCAN+rVV10's, unless a key names another method. An atom's number is its place in the cell, and a bonded neighbour is any atom within about 1.3 times the sum of the covalent radii, which at a saddle can be a mere contact. Energies count from the surface before the step, with any arriving gas far away. An imaginary wavenumber is from DFT's curvature along a direction that the optimiser's model gave, so its size is a lower limit. Atoms' moments are Hirshfeld's. Where a molecule has no bound empty level, its LUMO is a state of its box. A d band's centre is taken from 10 eV below the Fermi level to 5 eV above. The dipole is the whole cell's, and is positive where its positive end is on top.", "in_order": [{"state": "the surface before the step", "is": "a minimum", "energy_eV": 0.0, "lengths_Å": {"Ta65–F68": 3.98, "Ta61–F68": 2.21, "Ta62–F68": 2.23, "Ta57–F68": 2.24}, "bonded_neighbours_Å": {"Ta57": "F68 2.24, 10 Ta at 2.75 to 3.30", "Ta61": "F68 2.21, 11 Ta at 2.77 to 3.43", "Ta62": "F68 2.23, 10 Ta at 2.74 to 3.30", "Ta65": "F67 1.88, O66 1.93, Ta49 2.63, Ta61 2.87, Ta64 2.97, Ta52 3.15", "F68": "Ta61 2.21, Ta62 2.23, Ta57 2.24"}, "bader_charges_e": {"Ta57": 0.1, "Ta61": 0.29, "Ta62": 0.1, "Ta65": 1.12, "F68": -0.8}, "work_function_eV": 4.93, "d_band_centres_from_the_fermi_level_eV": {"Ta57": 0.65, "Ta61": 0.67, "Ta62": 0.64, "Ta65": 0.4}, "dipole_e_Å": 0.07}, {"state": "the path's start", "is": "a minimum", "energy_eV": 0.07, "lengths_Å": {"Ta65–F68": 3.5, "Ta61–F68": 2.39, "Ta62–F68": 2.14, "Ta57–F68": 4.0}, "other_bonds_since_the_reactants": "Ta50–F68 formed"}, {"state": "the saddle", "is": "a saddle", "energy_eV": 0.68, "lengths_Å": {"Ta65–F68": 2.37, "Ta61–F68": 2.21, "Ta62–F68": 3.53, "Ta57–F68": 4.63}, "angles_deg": {"Ta61–F68–Ta65": 88, "Ta62–F68–Ta65": 144, "Ta57–F68–Ta65": 99}, "imaginary_wavenumber_per_cm": 98, "bonded_neighbours_Å": {"Ta57": "10 Ta at 2.77 to 3.35", "Ta61": "F68 2.21, 11 Ta at 2.78 to 3.35", "Ta62": "10 Ta at 2.75 to 3.29", "Ta65": "F67 1.89, F68 2.37, O66 1.93, Ta49 2.71, Ta64 2.74, Ta52 3.00, Ta61 3.18", "F68": "Ta61 2.21, Ta49 2.34, Ta65 2.37, Ta50 2.47"}, "bader_charges_e": {"Ta57": -0.16, "Ta61": 0.23, "Ta62": -0.11, "Ta65": 1.23, "F68": -0.8}, "work_function_eV": 4.95, "dipole_e_Å": 0.05, "other_bonds_since_the_reactants": "Ta49–F68, Ta50–F68 and Ta63–O66 formed"}, {"state": "the path's end", "is": "a minimum", "energy_eV": 0.66, "lengths_Å": {"Ta65–F68": 2.12, "Ta61–F68": 2.19, "Ta62–F68": 3.75, "Ta57–F68": 4.57}, "bonded_neighbours_Å": {"Ta57": "10 Ta at 2.77 to 3.34", "Ta61": "F68 2.19, 11 Ta at 2.79 to 3.42", "Ta62": "10 Ta at 2.77 to 3.29", "Ta65": "F67 1.89, F68 2.12, O66 1.94, Ta64 2.73, Ta49 2.76, Ta52 2.99, Ta61 3.19", "F68": "Ta65 2.12, Ta61 2.19, Ta49 2.44"}, "bader_charges_e": {"Ta57": -0.16, "Ta61": 0.23, "Ta62": -0.12, "Ta65": 1.38, "F68": -0.79}, "work_function_eV": 4.99, "dipole_e_Å": 0.03, "other_bonds_since_the_reactants": "Ta49–F68 and Ta63–O66 formed"}, {"state": "the surface after the step", "is": "a minimum", "bonded_neighbours_Å": {"Ta57": "10 Ta at 2.78 to 3.30", "Ta61": "10 Ta at 2.78 to 3.29", "Ta62": "10 Ta at 2.78 to 3.29"}, "bader_charges_e": {"Ta57": -0.13, "Ta61": -0.13, "Ta62": -0.13}, "work_function_eV": 4.98, "dipole_e_Å": 0.04}, {"state": "the leaving gas", "is": "a molecule of TaOF₂", "lengths_Å": {"Ta65–F68": 1.87}, "bonded_neighbours_Å": {"Ta65": "O66 1.71, F67 1.87, F68 1.87", "F68": "Ta65 1.87"}, "bader_charges_e": {"Ta65": 2.34, "F68": -0.69}, "moments_muB": {"molecule": 1.0, "Ta65": 1.0}, "homo_lumo_gap_eV": {"r²SCAN+rVV10": 2.69}}]}, "structures": {"about": "Positions in Å of the reacting groups and the atoms that hold them, with the vacuum along +z. The minima and saddles are r²SCAN+rVV10's. The slab is periodic in its plane, so two bonded atoms may be printed a cell apart.", "the path's start": "Ta49 3.95 5.50 12.77; Ta50 2.84 8.07 12.98; Ta52 4.79 2.71 12.98; Ta57 -1.96 5.44 12.88; Ta61 1.00 5.31 13.01; Ta62 -0.12 8.12 12.91; Ta63 2.85 -0.04 12.94; Ta64 1.80 2.65 12.87; Ta65 3.01 4.33 14.93; O66 3.27 2.48 14.41; F67 2.83 5.35 16.49; F68 1.28 7.29 14.31", "the saddle": "Ta49 3.93 5.37 12.87; Ta50 2.87 8.06 12.94; Ta52 4.81 2.65 12.93; Ta57 -1.93 5.44 12.91; Ta61 0.92 5.34 12.98; Ta62 -0.08 8.16 12.88; Ta63 2.86 0.11 13.01; Ta64 1.71 2.69 12.83; Ta65 2.97 3.91 14.94; O66 3.26 2.11 14.31; F67 2.89 4.66 16.67; F68 2.38 6.15 14.43", "the path's end": "Ta49 3.91 5.37 12.91; Ta50 2.87 8.13 12.89; Ta52 4.80 2.65 12.92; Ta57 -1.93 5.43 12.90; Ta61 0.91 5.32 13.02; Ta62 -0.05 8.13 12.89; Ta63 2.87 0.10 13.01; Ta64 1.69 2.66 12.80; Ta65 2.93 3.80 14.96; O66 3.23 2.01 14.27; F67 2.96 4.23 16.80; F68 2.27 5.79 14.66"}, "notes_on_the_results": {"doubts": ["The program warned of the electronic state or energy of the path's end (density in vacuum)."]}, "run_times": ["search for an adatom's site with the learned potential PET-MAD and D3(BJ), 2 runs (68 atoms): 301 to 823 s each on 16 vCPUs (AMD EPYC, Intel Xeon).", "r²SCAN+rVV10 relaxation, with the learned potential PET-MAD choosing the steps, 9 runs (64 to 68 atoms): 432 to 1,497 s each on 16 vCPUs (AMD EPYC, AMD EPYC 9755, Intel Xeon, Intel Xeon 6975P-C).", "r²SCAN+rVV10 single point, with a search for lower electronic states, 11 runs (64 to 68 atoms): 1,461 to 5,834 s each on 16 vCPUs (AMD EPYC, AMD EPYC 9755, Intel Xeon).", "r²SCAN+rVV10 relaxations of a molecule in the DFT code, from several shapes and spins (4 atoms): 553 s on 8 vCPUs (AMD EPYC).", "search for the step's paths with the learned potential PET-MAD and D3(BJ) (68 atoms): 1,549 s on 16 vCPUs (AMD EPYC).", "starts for a second search with the learned potential PET-MAD and D3(BJ) (68 atoms): 152 s on 8 vCPUs (AMD EPYC).", "searches for saddles and their ends with a learned potential, and not DFT, 6 runs (68 atoms): 20 to 115 s each on one shared H100.", "single points on a second search's paths with the learned potential PET-MAD and D3(BJ) (68 atoms): 77 s on 4 vCPUs (AMD EPYC).", "r²SCAN+rVV10 search for saddles and their ends in the DFT code, with the learned potential PET-MAD choosing the steps (68 atoms): 11,064 s on 16 vCPUs (Intel Xeon).", "r²SCAN+rVV10 relaxation of a molecule in the DFT code, with the learned potential PET-MAD choosing the steps, 2 runs (4 atoms): 580 to 661 s each on 8 vCPUs (Intel Xeon).", "r²SCAN+rVV10 single point of a molecule in the DFT code, with a search for lower electronic states, 2 runs (4 atoms): 172 to 173 s each on 8 vCPUs (Intel Xeon).", "rev-vdW-DF2 single point of a molecule in the DFT code, with a search for lower electronic states (4 atoms): 137 s on 8 vCPUs (Intel Xeon).", "RPBE single point of a molecule in the DFT code, with a search for lower electronic states (4 atoms): 81 s on 8 vCPUs (Intel Xeon).", "rev-vdW-DF2 single point, with a search for lower electronic states, 2 runs (68 atoms): 931 to 1,108 s each on 16 vCPUs (AMD EPYC, Intel Xeon).", "RPBE single point, with a search for lower electronic states, 2 runs (68 atoms): 827 to 954 s each on 16 vCPUs (Intel Xeon).", "rev-vdW-DF2 single points on 3 structures in the DFT code, with a search for lower electronic states (68 atoms): 2,699 s on 16 vCPUs (AMD EPYC).", "RPBE single points on 3 structures in the DFT code, with a search for lower electronic states (68 atoms): 1,868 s on 16 vCPUs (Intel Xeon).", "r²SCAN+rVV10 force constants by finite differences in the DFT code, 4 runs (64 to 68 atoms): 2,372 to 8,193 s each on 16 vCPUs (Intel Xeon).", "r²SCAN+rVV10 force constants by finite differences in the DFT code (4 atoms): 776 s on 8 vCPUs (Intel Xeon).", "search for paths from an adatom's other sides with the learned potential PET-MAD and D3(BJ) (68 atoms): 1,345 s on 16 vCPUs (AMD EPYC).", "relaxations with a learned potential, and not DFT (68 atoms): 1 s on one shared H100.", "r²SCAN+rVV10 rough relaxation of a proposed saddle across its mode in the DFT code, with the learned potential PET-MAD choosing the steps, 2 runs (68 atoms): 349 to 700 s each on 16 vCPUs (AMD EPYC 9755).", "r²SCAN+rVV10 rough relaxation of a proposed minimum in the DFT code, with the learned potential PET-MAD choosing the steps, 2 runs (68 atoms): 358 to 914 s each on 16 vCPUs (Intel Xeon 6975P-C)."]}